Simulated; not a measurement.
{"conductor": "Ir (fcc)", "space_group": "Fm-3m (225)", "shape": "a free-standing (111) film", "atoms_in_the_bare_cut's_repeat": "Ir5", "cover_on_the_upper_face": "O", "nominal_thickness_nm_at_r²SCAN's_lattice": 1.11, "series": ["The (111) films of Ir (fcc), with O on the upper face", "Covers on the 1.11 nm (111) film of Ir (fcc)"], "about": "The ballistic conductance counts the channels that are open along the current, with the atoms at rest. It's the most that this perfect periodic structure could pass, with ideal contacts, and isn't a resistivity: a real line conducts far less once it's longer than a mean free path, and roughness can scatter its surface's states most.", "method": "Plane-wave PAW DFT in VASP, in r²SCAN, PBEsol, RPBE and PBEsol+SOC, at 450 eV, with the datasets O and Ir, about 13 Å of vacuum and no dipole correction. The structure is r²SCAN's, and in PBEsol and RPBE it's scaled evenly to that method's own bulk volume, without being relaxed again. PBEsol+SOC adds spin–orbit coupling to PBEsol's converged potential, without further self-consistency. The self-consistent run, which gives the work function, has a Gaussian smearing of 0.06 eV, and k-points that span 60 Å or more. In its fixed potential we took the bands and their slopes at 1514 k-points in r²SCAN, on a mesh that is 3 times as fine near the Fermi level. Our own script then continued each level linearly across its cell of that mesh, found the chemical potential at 300 K, and averaged the number of open channels over the electrons' energies. The bulk's values are calculated likewise, along the same direction. The nominal thickness is that of a layer that holds the conductor's atoms at the bulk's mean volume for an atom. The adsorption energy is over the bare film and half of a molecule of O2, at 0 K and with no zero-point energy, so a negative one binds. 1 fΩ m² is 10⁻¹⁵ Ω m², and one quantum is 77.5 µS.", "structure_found_by": "It's a flat cut through the crystal. It keeps r²SCAN's bulk lattice along its plane, in the shortest repeat. PBEsol relaxed all its atoms, both as cut and from a shaken start with no symmetry. The shaken one ended no lower, to within 4 meV, so r²SCAN then relaxed the other. Longer repeats and other packings weren't searched, so it needn't be the lowest form, and a real film might reconstruct or break up. One O atom in each 2 of those repeats was then set on the upper face at 6 places in turn, and the whole film was shaken and relaxed in PBEsol. Those ended up to 1.10 eV apart, and r²SCAN relaxed the lowest, in any symmetry that it nearly had and that cost it no energy. It did the same for the next that was over 0.02 eV higher, and this is the lower of the two. Other coverages, other orders and starts beneath the face weren't tried. The cover has one atom in every 2 repeats of the bare film, or 7.8 per nm². It's perfectly ordered, so it changes the bands but scatters nothing. Its atoms lie 2.7 Å apart, in rows that are 4.7 Å apart and run at 60° to [10-1] and 30° to [1-21]. r²SCAN's relaxation has 0.1 eV of smearing, and k-points that span 40 Å or more. With those it also tried a start with parallel moments and one with mixed signs. No moment of 0.1 μB stayed that lowers the cell by 3 meV, so the final runs start with no spin. The bare film, with which it's compared, is magnetic.", "tests": "Our sums gave free electrons' exact conductance within 1% in one, two and three dimensions, but they can miscount at a node or a small gap, usually upwards, unless the mesh there is very fine. Several metals' bulk conductances are within about 1% of those that a second code, our DFT code, gave by another method, and CoSi's and CuAl2's within 3%. A finer mesh moved most tested bulks' by at most about 1%. In seven films, of Cu, Ru, Mo, NiAl, MoP, CoSi and NbAs, a cutoff of 600 eV, 5 Å more vacuum, denser k-points or a finer mesh for the bands moved r²SCAN's conductance by at most 1.1%, its excess energy by 0.4% and its work function by 0.03 eV (0.7%). ", "lab_check": "The conductance hasn't been checked against measurements. The work functions missed our check, on 24 clean faces of ten elements, in films of 1.5 nm or more, against Derry, Kern and Worth's recommended values (as arXiv:1902.07811 quotes them). On average r²SCAN's were 0.28 eV (5.9%) off, PBEsol's 0.20 eV (4.2%) and RPBE's 0.41 eV (8.7%), mostly too low, where our mark was 5%. Their changes between faces were 38 to 43% off, against a mark of 35%, though about 89% had the right sign.", "doubts": ["Some of these results are doubtful; see the notes after them."], "results": {"r²SCAN": {"ballistic_conductance_along": {"[10-1]": {"in_quanta_of_2e2_over_h_per_nm_of_width": 21.5, "per_area_of_the_cross_section_per_fOhm_m2": 1.5, "the_bulk's_per_fOhm_m2": 2.01, "over_the_bulk's": 0.747, "over_the_bare_film's": 0.813, "quanta_with_the_chemical_potential_shifted_by_eV": {"-0.2": 20.5, "-0.1": 20.9, "+0.1": 20.1, "+0.2": 18.1}, "conductivity_over_the_bulk's_if_all_states_had_one_lifetime": 0.495}, "[1-21]": {"in_quanta_of_2e2_over_h_per_nm_of_width": 21.8, "per_area_of_the_cross_section_per_fOhm_m2": 1.52, "the_bulk's_per_fOhm_m2": 1.99, "over_the_bulk's": 0.764, "over_the_bare_film's": 0.858, "quanta_with_the_chemical_potential_shifted_by_eV": {"-0.2": 21.4, "-0.1": 21.1, "+0.1": 20.9, "+0.2": 19.3}, "conductivity_over_the_bulk's_if_all_states_had_one_lifetime": 0.533}}, "density_of_states_at_the_chemical_potential_per_eV_and_atom_of_the_conductor": 1.1, "the_bulk's_density_of_states": 0.876, "mean_of_the_two_faces'_work_functions_eV": 5.81, "adsorption_energy_eV_per_atom": -1.7}, "PBEsol": {"lengths_scaled_by": 0.9951, "ballistic_conductance_along": {"[10-1]": {"in_quanta_of_2e2_over_h_per_nm_of_width": 21.4, "per_area_of_the_cross_section_per_fOhm_m2": 1.49, "the_bulk's_per_fOhm_m2": 2.04, "over_the_bulk's": 0.732, "over_the_bare_film's": 0.8, "quanta_with_the_chemical_potential_shifted_by_eV": {"-0.2": 20.6, "-0.1": 20.8, "+0.1": 19.9, "+0.2": 18.1}, "conductivity_over_the_bulk's_if_all_states_had_one_lifetime": 0.479}, "[1-21]": {"in_quanta_of_2e2_over_h_per_nm_of_width": 21.6, "per_area_of_the_cross_section_per_fOhm_m2": 1.52, "the_bulk's_per_fOhm_m2": 2.02, "over_the_bulk's": 0.748, "over_the_bare_film's": 0.841, "quanta_with_the_chemical_potential_shifted_by_eV": {"-0.2": 21.6, "-0.1": 21.2, "+0.1": 20.8, "+0.2": 19.3}, "conductivity_over_the_bulk's_if_all_states_had_one_lifetime": 0.516}}, "density_of_states_at_the_chemical_potential_per_eV_and_atom_of_the_conductor": 1.14, "the_bulk's_density_of_states": 0.895, "mean_of_the_two_faces'_work_functions_eV": 5.79, "adsorption_energy_eV_per_atom": -1.82}, "RPBE": {"lengths_scaled_by": 1.0091, "ballistic_conductance_along": {"[10-1]": {"in_quanta_of_2e2_over_h_per_nm_of_width": 21.2, "per_area_of_the_cross_section_per_fOhm_m2": 1.46, "the_bulk's_per_fOhm_m2": 1.99, "over_the_bulk's": 0.734, "over_the_bare_film's": 0.803, "quanta_with_the_chemical_potential_shifted_by_eV": {"-0.2": 20.4, "-0.1": 20.8, "+0.1": 19.6, "+0.2": 17.9}, "conductivity_over_the_bulk's_if_all_states_had_one_lifetime": 0.483}, "[1-21]": {"in_quanta_of_2e2_over_h_per_nm_of_width": 21.5, "per_area_of_the_cross_section_per_fOhm_m2": 1.48, "the_bulk's_per_fOhm_m2": 1.98, "over_the_bulk's": 0.752, "over_the_bare_film's": 0.847, "quanta_with_the_chemical_potential_shifted_by_eV": {"-0.2": 21.5, "-0.1": 21.2, "+0.1": 20.5, "+0.2": 19.1}, "conductivity_over_the_bulk's_if_all_states_had_one_lifetime": 0.52}}, "density_of_states_at_the_chemical_potential_per_eV_and_atom_of_the_conductor": 1.21, "the_bulk's_density_of_states": 0.967, "mean_of_the_two_faces'_work_functions_eV": 5.59, "adsorption_energy_eV_per_atom": -1.33}, "PBEsol+SOC": {"lengths_scaled_by": 0.9951, "ballistic_conductance_along": {"[10-1]": {"in_quanta_of_2e2_over_h_per_nm_of_width": 18.5, "per_area_of_the_cross_section_per_fOhm_m2": 1.3, "the_bulk's_per_fOhm_m2": 1.94, "over_the_bulk's": 0.668, "over_the_bare_film's": 0.733, "quanta_with_the_chemical_potential_shifted_by_eV": {"-0.2": 18.5, "-0.1": 18.5, "+0.1": 17.7, "+0.2": 16.4}, "conductivity_over_the_bulk's_if_all_states_had_one_lifetime": 0.413}, "[1-21]": {"in_quanta_of_2e2_over_h_per_nm_of_width": 19.7, "per_area_of_the_cross_section_per_fOhm_m2": 1.38, "the_bulk's_per_fOhm_m2": 1.92, "over_the_bulk's": 0.72, "over_the_bare_film's": 0.806, "quanta_with_the_chemical_potential_shifted_by_eV": {"-0.2": 20.1, "-0.1": 19.7, "+0.1": 19.2, "+0.2": 18.4}, "conductivity_over_the_bulk's_if_all_states_had_one_lifetime": 0.471}}, "density_of_states_at_the_chemical_potential_per_eV_and_atom_of_the_conductor": 1.09, "the_bulk's_density_of_states": 0.91}}, "agreement_on_the_conductance_per_area": {"[10-1]": {"range_across_methods_as_percent_of_their_mean": 14, "it_is": "below the bulk's in every method"}, "[1-21]": {"range_across_methods_as_percent_of_their_mean": 9, "it_is": "below the bulk's in every method"}}, "inside_the_film": {"about": "In r²SCAN. The shares of the conductance along [10-1] weigh each state by its projections on the atoms' spheres, which favour d orbitals.", "layers": 5, "spacings_of_the_top_layers_in_the_bulk_and_here_A": [[2.224, 2.26], [2.224, 2.216], [2.224, 2.218]], "the_cover": {"atoms_per_nm2": 7.8, "height_over_the_conductor's_highest_atom_A": 1.23, "bonds_within_1.25_times_its_shortest_A": {"Ir": [2.02, 2.04, 2.04]}, "percent_of_the_conductance": 1.4}, "percent_of_the_conductance_by_layer_from_the_top": [["Ir2", 17.6], ["Ir2", 18.8], ["Ir2", 16.4], ["Ir2", 20.6], ["Ir2", 25.2]]}, "structure_in_r²SCAN": {"repeat_A": [[4.086, 2.3591, 0.0], [-1.362, 2.3591, 0.0]], "currents'_directions": {"[10-1]": [1.0, 0.0, 0.0], "[1-21]": [0.0, -1.0, 0.0]}, "atoms_A": [["Ir", 1.365, 0.788, 7.519], ["Ir", 0.012, 0.007, 9.692], ["Ir", 2.749, 1.587, 11.911], ["Ir", 1.379, 0.796, 14.158], ["Ir", -0.003, -0.002, 16.353], ["Ir", 2.737, 3.153, 7.518], ["Ir", 1.373, 2.365, 9.692], ["Ir", 4.102, 3.94, 11.91], ["Ir", 2.744, 3.157, 14.095], ["Ir", 1.283, 2.313, 16.421], ["O", 2.743, 1.583, 17.647]]}, "notes_on_the_results": {"doubts": ["Of the bare film. The largest moment in r²SCAN was 0.16 μB in the relaxation, and 0.00 μB in a final run from those moments, with a narrower smearing and denser k-points, so the moments are unsure."]}, "run_times": ["r²SCAN relaxation of a bulk crystal, in VASP, 2 runs (1 atoms): 13 to 29 s each on 16 vCPUs (AMD EPYC).", "r²SCAN bands of a bulk crystal, in VASP (1 atoms): 200 s on 16 vCPUs (AMD EPYC).", "PBEsol relaxation of a bulk crystal, in VASP, 2 runs (1 atoms): 6 to 26 s each on 16 vCPUs (AMD EPYC).", "PBEsol bands of a bulk crystal, in VASP (1 atoms): 95 s on 16 vCPUs (AMD EPYC).", "RPBE relaxation of a bulk crystal, in VASP, 2 runs (1 atoms): 7 to 15 s each on 16 vCPUs (AMD EPYC).", "RPBE bands of a bulk crystal, in VASP (1 atoms): 379 s on 16 vCPUs (AMD EPYC).", "PBEsol bands with spin–orbit coupling of a bulk crystal, in VASP (1 atoms): 740 s on 16 vCPUs (AMD EPYC).", "PBEsol relaxation of a film, in VASP, 10 runs (5 to 11 atoms): 52 to 1,436 s each on 16 vCPUs (AMD EPYC, Intel Xeon).", "r²SCAN relaxation of a film, in VASP, 4 runs (5 to 11 atoms): 141 to 891 s each on 16 vCPUs (AMD EPYC, Intel Xeon).", "r²SCAN single point of a film, in VASP, 9 runs (5 to 11 atoms): 247 to 1,568 s each on 16 vCPUs (AMD EPYC, Intel Xeon).", "r²SCAN bands of a film, in VASP, 2 runs (5 to 11 atoms): 3,683 to 8,662 s each on 16 vCPUs (AMD EPYC).", "r²SCAN single point of a bulk crystal, in VASP (1 atoms): 42 s on 16 vCPUs (AMD EPYC).", "PBEsol bands of a film, in VASP, 2 runs (5 to 11 atoms): 1,502 to 2,757 s each on 16 vCPUs (AMD EPYC, Intel Xeon).", "PBEsol single point of a film, in VASP, 3 runs (5 atoms): 108 to 152 s each on 16 vCPUs (AMD EPYC, Intel Xeon).", "PBEsol single point of a bulk crystal, in VASP (1 atoms): 28 s on 16 vCPUs (Intel Xeon).", "RPBE bands of a film, in VASP, 2 runs (5 to 11 atoms): 1,096 to 3,272 s each on 16 vCPUs (AMD EPYC).", "RPBE single point of a film, in VASP, 3 runs (5 atoms): 102 to 247 s each on 16 vCPUs (AMD EPYC, Intel Xeon).", "RPBE single point of a bulk crystal, in VASP (1 atoms): 20 s on 16 vCPUs (Intel Xeon).", "PBEsol bands with spin–orbit coupling of a film, in VASP, 2 runs (5 to 11 atoms): 3,124 to 15,390 s each on 16 vCPUs (AMD EPYC).", "r²SCAN relaxation of a molecule, in VASP, 2 runs (2 atoms): 24 to 63 s each on 16 vCPUs (AMD EPYC).", "r²SCAN single point of a molecule, in VASP (2 atoms): 34 s on 16 vCPUs (AMD EPYC).", "PBEsol relaxation of a molecule, in VASP, 2 runs (2 atoms): 14 to 30 s each on 16 vCPUs (AMD EPYC).", "PBEsol single point of a molecule, in VASP (2 atoms): 14 s on 16 vCPUs (AMD EPYC).", "RPBE relaxation of a molecule, in VASP, 2 runs (2 atoms): 17 to 28 s each on 16 vCPUs (AMD EPYC).", "RPBE single point of a molecule, in VASP (2 atoms): 13 s on 16 vCPUs (AMD EPYC)."]}